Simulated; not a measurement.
{"material": "PtSe₂ on GaTe", "family": "stacked monolayers of unlike semiconductors", "design": {"first": "GaTe", "second": "PtSe2"}, "what": "The band offsets of one monolayer on another. The barrier for an electron is the second sheet's conduction edge less the first's, and for a hole the first's valence edge less the second's. Where a sheet's two faces are of different elements, the one named last faces the other sheet. A polar sheet's free structure may be given either way up. No sheet's stability was tested. Structures are Cartesian, in Å.", "method": "Each free sheet is relaxed in r²SCAN+rVV10 within its structure type, after a rough relaxation in PBEsol. Its band edges against the vacuum are HSE06's, with r²SCAN's shift by spin–orbit coupling. A slightly strained common cell, relaxed in r²SCAN+rVV10, adds the dipole that joining makes. It stands for a twisted or incommensurate stack, on which the spacing and binding depend. The sheets' mixing of states and screening of each other are left out, as are excitons, and an alloy is one ordered cell. All is in VASP, without spin polarisation.", "check_against_measurements": {"summary": "No barrier for electrons was scored against a measurement in this family. Five between dichalcogenides of Mo, W or Pt were missed by 0.07 eV on average (Baranowski 2017, Li 2021, Catanzaro 2023, Zhao 2024, Zhang 2025). The one that was found for another sheet, from MoS₂ into BN, is converted from two measurements for holes that disagree (Xing 2020, Huberich 2026), and the calculation is 1.3 eV under their mean. The barrier for holes failed its check, mostly through doubtful measurements that it missed by up to 2.8 eV, as from WSe₂ into SnS₂ (Zribi 2019). It was 0.4 to 0.5 eV too small into BN from three dichalcogenides (Ulstrup 2019, Sushko 2020, Magorrian 2022), and 0.4 too large from MoSe₂ into PbI₂ (Xiao 2020). From WS₂ into GaS it is 0.97 eV, against 0.58 for stoichiometric GaS and 0.92 for a sulphur-poor film (Lu 2021). The least change below is a guess from those misses. No binding energy was checked.", "properties": {"barrier for electrons": {"bar": "unchecked", "least_change_taken_as_resolved": "0.6 eV"}}, "failed": {"barrier for holes": "an error in a change of 1.12 eV, against a bar of 0.35 and 1.07 for predicting no change, mostly through three doubtful measurements among nine"}}, "caution": "Some of these results are doubtful; see the notes after them.", "first": {"name": "GaTe", "formula": "GaTe", "structure_type": "like GaSe, with pairs of bonded cations", "edges_against_the_facing_vacuum_eV": {"r2SCAN": {"valence": -5.518, "conduction": -3.681}, "HSE06": {"valence": -5.756, "conduction": -3.521}, "HSE06_with_spin_orbit_shift": {"valence": -5.625, "conduction": -3.519}}, "edges_in_this_cell's_zone": ["0.13 Å⁻¹ from Γ", "M"], "gap_eV": 2.105, "least_direct_gap_eV": 2.52, "vacuum_rise_from_far_to_facing_side_eV": -0.0, "before_relaxing": {"symbols": ["Te", "Ga", "Ga", "Te"], "cell": [[4.004, 0.0, 0.0], [-2.002, 3.467566, 0.0], [0.0, 0.0, 18.819911]], "positions": [[0.0, 2.31171, 7.0], [0.0, 0.0, 8.189956], [0.0, 0.0, 10.629956], [0.0, 2.31171, 11.819911]]}, "relaxed": {"symbols": ["Te", "Ga", "Ga", "Te"], "cell": [[4.06497, 0.0, 0.0], [-2.032485, 3.520367, 0.0], [0.0, 0.0, 18.949462]], "positions": [[-0.0, 2.346911, 7.0], [-0.0, 0.0, 8.26209], [-0.0, 0.0, 10.687373], [-0.0, 2.346911, 11.949462]]}}, "second": {"name": "PtSe2", "formula": "PtSe2", "structure_type": "octahedra, like CdI₂", "edges_against_the_facing_vacuum_eV": {"r2SCAN": {"valence": -5.928, "conduction": -4.34}, "HSE06": {"valence": -6.099, "conduction": -4.167}, "HSE06_with_spin_orbit_shift": {"valence": -5.895, "conduction": -4.154}}, "edges_in_this_cell's_zone": ["Γ", "0.49 Å⁻¹ from Γ"], "gap_eV": 1.741, "least_direct_gap_eV": 2.075, "vacuum_rise_from_far_to_facing_side_eV": 0.0, "before_relaxing": {"symbols": ["Se", "Pt", "Se"], "cell": [[3.6608, 0.0, 0.0], [-1.8304, 3.170346, 0.0], [0.0, 0.0, 16.888908]], "positions": [[-0.0, 2.113564, 7.0], [0.0, 0.0, 8.444454], [1.8304, 1.056782, 9.888908]]}, "relaxed": {"symbols": ["Se", "Pt", "Se"], "cell": [[3.688999, 0.0, 0.0], [-1.844499, 3.194767, 0.0], [0.0, 0.0, 16.65252]], "positions": [[-0.0, 2.129845, 7.0], [-0.0, 0.0, 8.32626], [1.844499, 1.064922, 9.65252]]}}, "alignment": "type II, with electrons in PtSe₂ and holes in GaTe, 1.60 eV apart", "barriers_from_first_into_second_eV": {"electron": -0.508, "hole": 0.144}, "stack": {"principal_strains": [[0.0146, 0.0146], [-0.014, -0.014]], "spacing_A": 3.658, "rigid_binding_meV_per_A2": 12.94, "rise_of_second_sheet_by_the_dipole_eV": 0.127, "before_relaxing": {"symbols": ["Te", "Ga", "Ga", "Te", "Te", "Ga", "Ga", "Te", "Te", "Ga", "Ga", "Te", "Te", "Ga", "Ga", "Te", "Te", "Ga", "Ga", "Te", "Te", "Ga", "Ga", "Te", "Te", "Ga", "Ga", "Te", "Se", "Pt", "Se", "Se", "Pt", "Se", "Se", "Pt", "Se", "Se", "Pt", "Se", "Se", "Pt", "Se", "Se", "Pt", "Se", "Se", "Pt", "Se", "Se", "Pt", "Se", "Se", "Pt", "Se"], "cell": [[10.912064, 0.0, 0.0], [-5.456033, 9.450125, 0.0], [0.0, 0.0, 25.030982]], "positions": [[4.676599, 0.900012, 7.0], [7.014898, 1.350018, 8.26209], [7.014898, 1.350018, 10.687373], [4.676599, 0.900012, 11.949462], [3.897166, 4.950066, 7.0], [6.235465, 5.400072, 8.26209], [6.235465, 5.400072, 10.687373], [3.897166, 4.950066, 11.949462], [0.779433, 2.25003, 7.0], [3.117732, 2.700036, 8.26209], [3.117732, 2.700036, 10.687373], [0.779433, 2.25003, 11.949462], [3.117732, 9.000119, 7.0], [0.0, 0.0, 8.26209], [0.0, 0.0, 10.687373], [3.117732, 9.000119, 11.949462], [-0.0, 6.300084, 7.0], [2.338299, 6.750089, 8.26209], [2.338299, 6.750089, 10.687373], [-0.0, 6.300084, 11.949462], [7.794331, 3.600048, 7.0], [-0.779433, 4.050054, 8.26209], [-0.779433, 4.050054, 10.687373], [7.794331, 3.600048, 11.949462], [-3.897166, 7.650101, 7.0], [-1.558867, 8.100107, 8.26209], [-1.558867, 8.100107, 10.687373], [-3.897166, 7.650101, 11.949462], [-1.508677, 5.42007, 18.030982], [-3.327355, 6.470083, 16.704722], [7.584709, 4.370056, 15.378462], [2.128677, 5.42007, 18.030982], [0.31, 6.470083, 16.704722], [0.31, 4.370056, 15.378462], [5.766032, 5.42007, 18.030982], [3.947354, 6.470083, 16.704722], [3.947354, 4.370056, 15.378462], [0.31, 2.270028, 18.030982], [-1.508678, 3.320042, 16.704722], [9.403386, 1.220015, 15.378462], [3.947355, 2.270028, 18.030982], [2.128677, 3.320042, 16.704722], [2.128677, 1.220015, 15.378462], [7.584709, 2.270028, 18.030982], [5.766032, 3.320042, 16.704722], [5.766032, 1.220015, 15.378462], [-3.327355, 8.570111, 18.030982], [0.31, 0.17, 16.704722], [5.766031, 7.520098, 15.378462], [0.31, 8.570111, 18.030982], [3.947355, 0.17, 16.704722], [-1.508678, 7.520098, 15.378462], [3.947354, 8.570111, 18.030982], [7.584709, 0.17, 16.704722], [2.128677, 7.520098, 15.378462]]}, "relaxed": {"symbols": ["Te", "Ga", "Ga", "Te", "Te", "Ga", "Ga", "Te", "Te", "Ga", "Ga", "Te", "Te", "Ga", "Ga", "Te", "Te", "Ga", "Ga", "Te", "Te", "Ga", "Ga", "Te", "Te", "Ga", "Ga", "Te", "Se", "Pt", "Se", "Se", "Pt", "Se", "Se", "Pt", "Se", "Se", "Pt", "Se", "Se", "Pt", "Se", "Se", "Pt", "Se", "Se", "Pt", "Se", "Se", "Pt", "Se", "Se", "Pt", "Se"], "cell": [[10.912064, 0.0, 0.0], [-5.456033, 9.450125, 0.0], [0.0, 0.0, 25.288704]], "positions": [[4.675854, 0.900217, 7.004129], [7.014152, 1.34635, 8.240103], [7.013237, 1.344188, 10.676837], [4.668314, 0.897011, 11.913387], [3.898165, 4.95146, 7.006753], [6.239211, 5.401373, 8.239665], [6.241367, 5.402183, 10.675851], [3.897844, 4.96062, 11.898447], [0.77943, 2.250531, 7.004082], [3.116381, 2.701158, 8.240151], [3.114273, 2.699993, 10.678229], [0.776783, 2.254375, 11.926033], [3.119195, 9.000278, 7.00297], [0.000957, -0.000121, 8.24047], [0.0003, 0.000983, 10.683474], [3.11741, 8.99822, 11.924522], [0.000884, 6.299902, 7.0], [2.335797, 6.75176, 8.240046], [2.333164, 6.75485, 10.674492], [0.002192, 6.302093, 11.927114], [7.796112, 3.598687, 7.006249], [-0.777302, 4.052944, 8.240755], [-0.77392, 4.053414, 10.677443], [7.796887, 3.589654, 11.904286], [-3.895466, 7.650982, 7.003931], [-1.555647, 8.098165, 8.240225], [-1.554932, 8.095751, 10.674213], [-3.885026, 7.649914, 11.917661], [-1.510508, 5.421564, 18.284551], [-3.32969, 6.474426, 16.932225], [7.580346, 4.381208, 15.585367], [2.122132, 5.416494, 18.285137], [0.307595, 6.469055, 16.925059], [0.308392, 4.370528, 15.567568], [5.765188, 5.424479, 18.288704], [3.943564, 6.468969, 16.932054], [3.947872, 4.360921, 15.589228], [0.305561, 2.267114, 18.282422], [-1.509411, 3.320255, 16.926803], [9.401648, 1.223535, 15.566184], [3.944841, 2.267829, 18.286592], [2.125173, 3.31653, 16.929075], [2.134392, 1.215783, 15.568163], [7.590794, 2.265422, 18.285987], [5.766514, 3.31999, 16.939367], [5.775785, 1.222777, 15.578386], [-3.327602, 8.579026, 18.283887], [0.308737, 0.17025, 16.922949], [5.755613, 7.517044, 15.575087], [0.312685, 8.568644, 18.283501], [3.948455, 0.169956, 16.926558], [-1.510791, 7.522569, 15.56745], [3.950788, 8.570069, 18.283399], [7.587018, 0.167816, 16.926467], [2.124048, 7.513994, 15.568037]]}}, "notes_on_the_results": {"warnings": ["One barrier is too near zero for this method to settle the type of alignment."]}, "run_times": ["r²SCAN+rVV10 relaxation of a free sheet in VASP, on 8×8 k-points (4 atoms): 214 s on 16 vCPUs (AMD EPYC).", "r²SCAN and HSE06 bands of a free sheet in VASP, on 12×12 k-points, 2 runs (3 to 4 atoms): 101 to 243 s each on 16 vCPUs (AMD EPYC).", "r²SCAN bands of a free sheet with spin–orbit coupling in VASP, on 24×24 k-points, 2 runs (3 to 4 atoms): 111 to 736 s each on 16 vCPUs (AMD EPYC).", "r²SCAN+rVV10 relaxation of a free sheet in VASP, on 9×9 k-points (3 atoms): 258 s on 16 vCPUs (Intel Xeon).", "r²SCAN+rVV10 search for the stack's spacing in VASP, on 2×2 k-points (55 atoms): 1,840 s on 16 vCPUs (AMD EPYC).", "r²SCAN+rVV10 relaxation of the stack in VASP, on 2×2 k-points (55 atoms): 2,090 s on 16 vCPUs (AMD EPYC).", "r²SCAN+rVV10 energy and dipole of the stack in VASP, on 2×2 k-points (55 atoms): 871 s on 16 vCPUs (AMD EPYC).", "r²SCAN+rVV10 energy and dipole of the stack's lower sheet in VASP, on 2×2 k-points (28 atoms): 759 s on 16 vCPUs (Intel Xeon).", "r²SCAN+rVV10 energy and dipole of the stack's upper sheet in VASP, on 2×2 k-points (27 atoms): 549 s on 16 vCPUs (AMD EPYC)."]}